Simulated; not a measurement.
{"material": "amorphous Dy₂Mg₂O₅ on GaN", "family": "amorphous insulators on GaN and silicon carbide", "design": {"channel": "GaN", "host": "Dy", "guest": "Mg", "share": 0.5, "nitrogen": 0}, "what": "one periodic stack of amorphous Dy₂Mg₂O₅ and GaN(0001), with two interfaces", "formula": "Dy26Ga120Mg26H18N120O74", "method": "Quenched from the melt with the learned potential PET-MAD, and partly relaxed in r²SCAN (our DFT code) with the channel's inner planes held. The barriers use this stack's line-up, HSE06 edges for the channel, and dielectric-dependent PBE0 edges for the vibrating glass. The channel is two mirrored halves, whose backs are capped with hydrogen and face each other across a gap.", "check_against_measurements": {"summary": "Barriers for holes were compared with 18 photoemission values from three groups, mostly of simple oxides on GaN. A change of insulator within one group's values was 0.63 eV off, against 1.03 eV for predicting no change, but among the metal oxides alone it was hardly better than predicting no change. Barriers for electrons failed the same check (1.6 eV off, no better than no change), and oxynitrides, the interface's own dipole and the other properties are unchecked.", "properties": {"barrier for holes": {"bar": "missed, with an error in a change of 0.63 eV, where 0.5 was allowed and predicting no change gives 1.03", "least_change_taken_as_resolved": "0.65 eV"}}, "failed": {"barrier for electrons": "an error in a change of 1.63 eV, against a bar of 0.50 and 1.60 for predicting no change"}}, "known_limit": "Against 12 measured cases on GaN and SiC, ten of this method's conduction edges were within about 0.8 eV, as often high as low. MgO's was about 3 eV too low, and that of an oxide of Al and Ti 1.5 eV too high. So a change in the barrier for electrons between insulators was no better than predicting none. Where our DFT code holds a lanthanide's 4f shell in the core, it uses pslibrary's PAW files with an added f projector. That projector was set by agreement with VASP, so a repeat in VASP isn't wholly independent.", "caveats": ["The learned potential treated Dy as Y. DFT has Dy with its 4f shell in the core, so the edges leave out any 4f levels.", "By our own rule, a cell is partly crystallised if its cations' strongest Bragg peak is over half a perfect crystal's. Glassy ones have 0.15 to 0.4 of it, and some lie between.", "The hybrid's gaps of these glasses can miss those of real films by about 2 eV either way. Silica's is 9.9 eV against a measured 8.9 (Afanas'ev and Stesmans, 2000), and MgO's barriers on GaN are 2.3 eV for holes and 0.1 for electrons, against a measured 1.2 and 2.8 (Supardan and colleagues, 2019)."], "against_photoemission": "This very pair wasn't compared. In the check's MgO on GaN, the insulator's conduction edge over the channel's valence edge is 2.91 eV below one group's measured value, and the barrier for holes is 1.12 eV above one group's measured value. This design may miss by another amount.", "quench_ps": 13.8, "partly_crystallised": false, "strongest_bragg_peak_of_the_cations": 0.374, "barriers_ev": {"electrons": 1.038, "holes": 1.394}, "r2scan_gap_at_one_k_point_ev": 2.341, "largest_force_left_ev_angstrom": 0.051, "structure_from_learned_potential": {"lattice_angstrom": [[9.567, 5.524, 0.0], [-9.567, 5.524, 0.0], [0.0, 0.0, 46.671]], "sites_fractional": [["Ga", 0.9956, 0.494, 0.6], ["Ga", 0.1647, 0.8332, 0.6005], ["Ga", 0.9982, 0.9984, 0.601], ["Ga", 0.1639, 0.33, 0.6002], ["Ga", 0.3361, 0.6653, 0.6002], ["Ga", 0.3332, 0.1676, 0.6017], ["Ga", 0.5069, 0.4991, 0.601], ["Ga", 0.6674, 0.8325, 0.6011], ["Ga", 0.5012, 0.997, 0.6016], ["Ga", 0.6617, 0.3238, 0.6025], ["Ga", 0.8333, 0.6649, 0.6014], ["Ga", 0.8316, 0.1618, 0.6019], ["N", 0.1657, 0.6644, 0.588], ["N", 0.334, 0.9993, 0.5882], ["N", 0.1659, 0.1644, 0.5873], ["N", 0.335, 0.4966, 0.5879], ["N", 0.5004, 0.8318, 0.587], ["N", 0.5002, 0.3301, 0.5875], ["N", 0.6692, 0.6671, 0.587], ["N", 0.833, 0.9982, 0.587], ["N", 0.6661, 0.162, 0.5873], ["N", 0.8286, 0.4953, 0.588], ["N", 0.9986, 0.8315, 0.5872], ["N", 0.9976, 0.3291, 0.587], ["Ga", 0.1666, 0.6665, 0.5457], ["Ga", 0.3339, 0.0003, 0.5459], ["Ga", 0.1667, 0.1661, 0.5456], ["Ga", 0.3339, 0.4994, 0.5457], ["Ga", 0.5006, 0.8337, 0.5454], ["Ga", 0.5003, 0.3328, 0.5458], ["Ga", 0.6672, 0.667, 0.5455], ["Ga", 0.8333, 1.0, 0.5456], ["Ga", 0.6668, 0.1662, 0.5458], ["Ga", 0.832, 0.4992, 0.5459], ["Ga", 0.9995, 0.8331, 0.5455], ["Ga", 0.9993, 0.3322, 0.5454], ["N", 0.0, 0.5, 0.5318], ["N", 0.1667, 0.8333, 0.5318], ["N", 0.0, 0.0, 0.5318], ["N", 0.1667, 0.3333, 0.5318], ["N", 0.3333, 0.6667, 0.5318], ["N", 0.3333, 0.1667, 0.5318], ["N", 0.5, 0.5, 0.5318], ["N", 0.6667, 0.8333, 0.5318], ["N", 0.5, 0.0, 0.5318], ["N", 0.6667, 0.3333, 0.5318], ["N", 0.8333, 0.6667, 0.5318], ["N", 0.8333, 0.1667, 0.5318], ["Ga", 0.0, 0.5, 0.4899], ["Ga", 0.1667, 0.8333, 0.4899], ["Ga", 0.0, 0.0, 0.4899], ["Ga", 0.1667, 0.3333, 0.4899], ["Ga", 0.3333, 0.6667, 0.4899], ["Ga", 0.3333, 0.1667, 0.4899], ["Ga", 0.5, 0.5, 0.4899], ["Ga", 0.6667, 0.8333, 0.4899], ["Ga", 0.5, 0.0, 0.4899], ["Ga", 0.6667, 0.3333, 0.4899], ["Ga", 0.8333, 0.6667, 0.4899], ["Ga", 0.8333, 0.1667, 0.4899], ["N", 0.1667, 0.6667, 0.4762], ["N", 0.3333, 1.0, 0.4762], ["N", 0.1667, 0.1667, 0.4762], ["N", 0.3333, 0.5, 0.4762], ["N", 0.5, 0.8333, 0.4762], ["N", 0.5, 0.3333, 0.4762], ["N", 0.6667, 0.6667, 0.4762], ["N", 0.8333, 1.0, 0.4762], ["N", 0.6667, 0.1667, 0.4762], ["N", 0.8333, 0.5, 0.4762], ["N", 0.0, 0.8333, 0.4762], ["N", 1.0, 0.3333, 0.4762], ["Ga", 0.1667, 0.6667, 0.4342], ["Ga", 0.3333, 1.0, 0.4342], ["Ga", 0.1667, 0.1667, 0.4342], ["Ga", 0.3333, 0.5, 0.4342], ["Ga", 0.5, 0.8333, 0.4342], ["Ga", 0.5, 0.3333, 0.4342], ["Ga", 0.6667, 0.6667, 0.4342], ["Ga", 0.8333, 1.0, 0.4342], ["Ga", 0.6667, 0.1667, 0.4342], ["Ga", 0.8333, 0.5, 0.4342], ["Ga", 0.0, 0.8333, 0.4342], ["Ga", 1.0, 0.3333, 0.4342], ["N", 0.0, 0.5, 0.4205], ["N", 0.1667, 0.8333, 0.4205], ["N", 0.0, 0.0, 0.4205], ["N", 0.1667, 0.3333, 0.4205], ["N", 0.3333, 0.6667, 0.4205], ["N", 0.3333, 0.1667, 0.4205], ["N", 0.5, 0.5, 0.4205], ["N", 0.6667, 0.8333, 0.4205], ["N", 0.5, 0.0, 0.4205], ["N", 0.6667, 0.3333, 0.4205], ["N", 0.8333, 0.6667, 0.4205], ["N", 0.8333, 0.1667, 0.4205], ["Ga", 0.0, 0.5, 0.3786], ["Ga", 0.1667, 0.8333, 0.3786], ["Ga", 0.0, 0.0, 0.3786], ["Ga", 0.1667, 0.3333, 0.3786], ["Ga", 0.3333, 0.6667, 0.3786], ["Ga", 0.3333, 0.1667, 0.3786], ["Ga", 0.5, 0.5, 0.3786], ["Ga", 0.6667, 0.8333, 0.3786], ["Ga", 0.5, 0.0, 0.3786], ["Ga", 0.6667, 0.3333, 0.3786], ["Ga", 0.8333, 0.6667, 0.3786], ["Ga", 0.8333, 0.1667, 0.3786], ["N", 0.1667, 0.6667, 0.3649], ["N", 0.3333, 1.0, 0.3649], ["N", 0.1667, 0.1667, 0.3649], ["N", 0.3333, 0.5, 0.3649], ["N", 0.5, 0.8333, 0.3649], ["N", 0.5, 0.3333, 0.3649], ["N", 0.6667, 0.6667, 0.3649], ["N", 0.8333, 1.0, 0.3649], ["N", 0.6667, 0.1667, 0.3649], ["N", 0.8333, 0.5, 0.3649], ["N", 0.0, 0.8333, 0.3649], ["N", 1.0, 0.3333, 0.3649], ["H", 0.3333, 1.0, 0.343], ["H", 0.1667, 0.1667, 0.343], ["H", 0.3333, 0.5, 0.343], ["H", 0.5, 0.8333, 0.343], ["H", 0.6667, 0.6667, 0.343], ["H", 0.6667, 0.1667, 0.343], ["H", 0.8333, 0.5, 0.343], ["H", 0.0, 0.8333, 0.343], ["H", 1.0, 0.3333, 0.343], ["Ga", 0.0004, 0.5069, 0.0017], ["Ga", 0.1718, 0.8371, 0.9984], ["Ga", 0.001, 0.01, 0.0021], ["Ga", 0.1718, 0.3412, 0.0017], ["Ga", 0.3352, 0.6726, 0.9987], ["Ga", 0.3314, 0.1679, 0.9992], ["Ga", 0.5031, 0.5064, 0.9999], ["Ga", 0.6684, 0.84, 0.9969], ["Ga", 0.5004, 0.0027, 0.0014], ["Ga", 0.6675, 0.3361, 0.0073], ["Ga", 0.8348, 0.6716, 0.999], ["Ga", 0.8375, 0.1736, 0.9974], ["N", 0.1695, 0.6718, 0.0139], ["N", 0.3332, 0.004, 0.014], ["N", 0.1702, 0.1736, 0.0147], ["N", 0.3378, 0.5073, 0.0142], ["N", 0.5026, 0.8363, 0.0137], ["N", 0.4995, 0.3356, 0.0136], ["N", 0.6703, 0.6743, 0.0128], ["N", 0.8316, 0.0061, 0.0134], ["N", 0.6714, 0.171, 0.0138], ["N", 0.8318, 0.5056, 0.0147], ["N", 0.0022, 0.8387, 0.0128], ["N", 0.0016, 0.3381, 0.0139], ["Ga", 0.1684, 0.6683, 0.0555], ["Ga", 0.3326, 1.0, 0.0555], ["Ga", 0.1673, 0.1675, 0.0561], ["Ga", 0.334, 0.5017, 0.0556], ["Ga", 0.5006, 0.8326, 0.0552], ["Ga", 0.4979, 0.3334, 0.0562], ["Ga", 0.6676, 0.6687, 0.0548], ["Ga", 0.832, 0.0002, 0.0551], ["Ga", 0.6678, 0.1654, 0.0562], ["Ga", 0.8348, 0.5026, 0.0568], ["Ga", 0.0008, 0.8339, 0.055], ["Ga", 0.9997, 0.333, 0.0555], ["N", 0.0, 0.5, 0.0694], ["N", 0.1667, 0.8333, 0.0694], ["N", 0.0, 0.0, 0.0694], ["N", 0.1667, 0.3333, 0.0694], ["N", 0.3333, 0.6667, 0.0694], ["N", 0.3333, 0.1667, 0.0694], ["N", 0.5, 0.5, 0.0694], ["N", 0.6667, 0.8333, 0.0694], ["N", 0.5, 0.0, 0.0694], ["N", 0.6667, 0.3333, 0.0694], ["N", 0.8333, 0.6667, 0.0694], ["N", 0.8333, 0.1667, 0.0694], ["Ga", 0.0, 0.5, 0.1113], ["Ga", 0.1667, 0.8333, 0.1113], ["Ga", 0.0, 0.0, 0.1113], ["Ga", 0.1667, 0.3333, 0.1113], ["Ga", 0.3333, 0.6667, 0.1113], ["Ga", 0.3333, 0.1667, 0.1113], ["Ga", 0.5, 0.5, 0.1113], ["Ga", 0.6667, 0.8333, 0.1113], ["Ga", 0.5, 0.0, 0.1113], ["Ga", 0.6667, 0.3333, 0.1113], ["Ga", 0.8333, 0.6667, 0.1113], ["Ga", 0.8333, 0.1667, 0.1113], ["N", 0.1667, 0.6667, 0.125], ["N", 0.3333, 1.0, 0.125], ["N", 0.1667, 0.1667, 0.125], ["N", 0.3333, 0.5, 0.125], ["N", 0.5, 0.8333, 0.125], ["N", 0.5, 0.3333, 0.125], ["N", 0.6667, 0.6667, 0.125], ["N", 0.8333, 1.0, 0.125], ["N", 0.6667, 0.1667, 0.125], ["N", 0.8333, 0.5, 0.125], ["N", 0.0, 0.8333, 0.125], ["N", 1.0, 0.3333, 0.125], ["Ga", 0.1667, 0.6667, 0.1669], ["Ga", 0.3333, 1.0, 0.1669], ["Ga", 0.1667, 0.1667, 0.1669], ["Ga", 0.3333, 0.5, 0.1669], ["Ga", 0.5, 0.8333, 0.1669], ["Ga", 0.5, 0.3333, 0.1669], ["Ga", 0.6667, 0.6667, 0.1669], ["Ga", 0.8333, 1.0, 0.1669], ["Ga", 0.6667, 0.1667, 0.1669], ["Ga", 0.8333, 0.5, 0.1669], ["Ga", 0.0, 0.8333, 0.1669], ["Ga", 1.0, 0.3333, 0.1669], ["N", 0.0, 0.5, 0.1807], ["N", 0.1667, 0.8333, 0.1807], ["N", 0.0, 0.0, 0.1807], ["N", 0.1667, 0.3333, 0.1807], ["N", 0.3333, 0.6667, 0.1807], ["N", 0.3333, 0.1667, 0.1807], ["N", 0.5, 0.5, 0.1807], ["N", 0.6667, 0.8333, 0.1807], ["N", 0.5, 0.0, 0.1807], ["N", 0.6667, 0.3333, 0.1807], ["N", 0.8333, 0.6667, 0.1807], ["N", 0.8333, 0.1667, 0.1807], ["Ga", 0.0, 0.5, 0.2226], ["Ga", 0.1667, 0.8333, 0.2226], ["Ga", 0.0, 0.0, 0.2226], ["Ga", 0.1667, 0.3333, 0.2226], ["Ga", 0.3333, 0.6667, 0.2226], ["Ga", 0.3333, 0.1667, 0.2226], ["Ga", 0.5, 0.5, 0.2226], ["Ga", 0.6667, 0.8333, 0.2226], ["Ga", 0.5, 0.0, 0.2226], ["Ga", 0.6667, 0.3333, 0.2226], ["Ga", 0.8333, 0.6667, 0.2226], ["Ga", 0.8333, 0.1667, 0.2226], ["N", 0.1667, 0.6667, 0.2363], ["N", 0.3333, 1.0, 0.2363], ["N", 0.1667, 0.1667, 0.2363], ["N", 0.3333, 0.5, 0.2363], ["N", 0.5, 0.8333, 0.2363], ["N", 0.5, 0.3333, 0.2363], ["N", 0.6667, 0.6667, 0.2363], ["N", 0.8333, 1.0, 0.2363], ["N", 0.6667, 0.1667, 0.2363], ["N", 0.8333, 0.5, 0.2363], ["N", 0.0, 0.8333, 0.2363], ["N", 1.0, 0.3333, 0.2363], ["H", 0.3333, 1.0, 0.2582], ["H", 0.1667, 0.1667, 0.2582], ["H", 0.3333, 0.5, 0.2582], ["H", 0.5, 0.8333, 0.2582], ["H", 0.6667, 0.6667, 0.2582], ["H", 0.6667, 0.1667, 0.2582], ["H", 0.8333, 0.5, 0.2582], ["H", 0.0, 0.8333, 0.2582], ["H", 1.0, 0.3333, 0.2582], ["O", 0.8325, 0.1541, 0.6414], ["O", 0.3383, 0.1575, 0.8065], ["O", 0.1413, 0.9797, 0.6906], ["O", 0.8717, 0.273, 0.7506], ["O", 0.0426, 0.4669, 0.9117], ["Dy", 0.8068, 0.4746, 0.6653], ["O", 0.8456, 0.3117, 0.6905], ["O", 0.1708, 0.4963, 0.6873], ["O", 0.1581, 0.832, 0.9592], ["O", 0.4969, 0.9394, 0.9055], ["O", 0.6564, 0.9874, 0.6927], ["Dy", 0.1067, 0.0598, 0.8008], ["O", 0.1556, 0.8348, 0.6407], ["O", 0.0735, 0.8298, 0.8005], ["Dy", 0.3528, 0.4886, 0.6625], ["O", 0.4444, 0.0329, 0.8425], ["Mg", 0.6712, 0.1478, 0.6633], ["Dy", 0.3906, 0.6445, 0.7787], ["Dy", 0.8032, 0.3286, 0.9064], ["O", 0.8425, 0.9097, 0.8028], ["Dy", 0.5059, 0.326, 0.7127], ["O", 0.9775, 0.1398, 0.6931], ["O", 0.8434, 0.5467, 0.9013], ["O", 0.3448, 0.6764, 0.9593], ["O", 0.3122, 0.8777, 0.7604], ["O", 0.9441, 0.5721, 0.756], ["Mg", 0.4561, 0.5158, 0.8731], ["O", 0.7229, 0.4771, 0.8069], ["Dy", 0.4435, 0.1122, 0.9328], ["Mg", 0.8702, 0.6402, 0.7225], ["O", 0.4843, 0.7657, 0.7401], ["O", 0.8376, 0.6659, 0.6416], ["Mg", 0.2266, 0.3347, 0.7462], ["Dy", 0.6662, 0.5257, 0.9317], ["O", 0.6729, 0.8623, 0.9575], ["Mg", 0.6627, 0.9849, 0.8826], ["Mg", 0.3258, 0.7414, 0.8324], ["O", 0.7195, 0.3008, 0.864], ["O", 0.3173, 0.3344, 0.7025], ["Dy", 0.2051, 0.5397, 0.8799], ["O", 0.9929, 0.996, 0.6405], ["O", 0.5296, 0.5098, 0.6402], ["O", 0.5079, 0.6669, 0.688], ["Mg", 0.0682, 0.8127, 0.8434], ["Mg", 0.029, 0.3717, 0.948], ["O", 0.8489, 0.6759, 0.959], ["O", 0.1093, 0.3675, 0.8529], ["O", 0.7336, 0.0355, 0.8419], ["Mg", 0.007, 0.8653, 0.9504], ["Mg", 0.361, 0.9308, 0.878], ["Dy", 0.9677, 0.1444, 0.8618], ["Dy", 0.4247, 0.0194, 0.7956], ["Dy", 0.6762, 0.7916, 0.7218], ["Dy", 0.3373, 0.0076, 0.6652], ["O", 0.5887, 0.6398, 0.797], ["Mg", 0.1438, 0.3996, 0.8116], ["O", 0.5022, 0.9898, 0.6417], ["O", 0.3265, 0.0785, 0.8919], ["O", 0.0066, 0.837, 0.9092], ["Dy", 0.6412, 0.8066, 0.8312], ["O", 0.4871, 0.8437, 0.8061], ["O", 0.3196, 0.1676, 0.96], ["Dy", 0.4815, 0.3948, 0.7998], ["O", 0.8617, 0.7133, 0.8453], ["O", 0.2201, 0.5145, 0.7432], ["O", 0.9794, 0.5021, 0.9634], ["Dy", 0.4647, 0.9456, 0.7245], ["O", 0.6283, 0.3127, 0.9318], ["O", 0.4757, 0.377, 0.848], ["O", 0.3018, 0.4122, 0.7866], ["Dy", 0.7534, 0.365, 0.7721], ["Dy", 0.8503, 0.0238, 0.9306], ["Dy", 0.1564, 0.1632, 0.6681], ["O", 0.1274, 0.1343, 0.7558], ["O", 0.86, 0.1954, 0.958], ["Dy", 0.7141, 0.4879, 0.856], ["O", 0.64, 0.5912, 0.8889], ["Mg", 0.828, 0.9898, 0.6621], ["O", 0.3418, 0.8118, 0.691], ["O", 0.803, 0.9965, 0.7423], ["O", 0.183, 0.3544, 0.9618], ["Mg", 0.9899, 0.8368, 0.6619], ["O", 0.1979, 0.6085, 0.803], ["O", 0.0073, 0.0278, 0.9624], ["O", 0.4249, 0.6595, 0.8529], ["O", 0.6571, 0.2979, 0.6416], ["O", 0.0103, 0.1957, 0.8089], ["O", 0.9881, 0.4814, 0.6398], ["Mg", 0.1296, 0.0163, 0.8919], ["Mg", 0.3511, 0.516, 0.9446], ["Mg", 0.6773, 0.6788, 0.6604], ["O", 0.6947, 0.5143, 0.701], ["Mg", 0.1311, 0.7152, 0.7772], ["O", 0.3236, 0.1669, 0.6414], ["Dy", 0.1599, 0.6588, 0.6624], ["O", 0.3445, 0.6668, 0.64], ["O", 0.8488, 0.7713, 0.7458], ["Dy", 0.0159, 0.4615, 0.7235], ["Mg", 0.3559, 0.1613, 0.8507], ["O", 0.5009, 0.007, 0.9631], ["O", 0.1159, 0.0293, 0.85], ["Mg", 0.9895, 0.3202, 0.661], ["O", 0.6686, 0.8342, 0.6405], ["Dy", 0.8324, 0.7116, 0.7929], ["Dy", 0.8184, 0.0867, 0.7851], ["Mg", 0.5109, 0.8308, 0.6622], ["Mg", 0.8331, 0.758, 0.8856], ["O", 0.4925, 0.131, 0.6994], ["Dy", 0.0314, 0.6502, 0.929], ["O", 0.9936, 0.6245, 0.6945], ["O", 0.8311, 0.8299, 0.6875], ["Mg", 0.6514, 0.1524, 0.8374], ["O", 0.5061, 0.506, 0.9611], ["O", 0.551, 0.3313, 0.7576], ["O", 0.0666, 0.1368, 0.9073], ["O", 0.6557, 0.1602, 0.7946], ["O", 0.3328, 0.4876, 0.9045], ["O", 0.8268, 0.1518, 0.8969], ["Dy", 0.9974, 0.9857, 0.7249], ["Mg", 0.8228, 0.1443, 0.7149], ["Mg", 0.1724, 0.1921, 0.9434], ["Mg", 0.3395, 0.6376, 0.7122], ["Mg", 0.4961, 0.8514, 0.9434], ["O", 0.7774, 0.8977, 0.8859], ["O", 0.1566, 0.3278, 0.6403], ["O", 0.2044, 0.7551, 0.8626]]}, "structure_after_r2scan": {"lattice_angstrom": [[9.567, 5.524, 0.0], [-9.567, 5.524, 0.0], [0.0, 0.0, 46.671]], "sites_fractional": [["Ga", 0.9948, 0.4928, 0.6001], ["Ga", 0.1641, 0.8323, 0.6006], ["Ga", 0.9976, 0.9977, 0.601], ["Ga", 0.1632, 0.3289, 0.6002], ["Ga", 0.3355, 0.664, 0.6004], ["Ga", 0.3326, 0.1667, 0.6018], ["Ga", 0.5064, 0.4982, 0.6009], ["Ga", 0.6667, 0.8316, 0.601], ["Ga", 0.5005, 0.996, 0.6017], ["Ga", 0.6609, 0.3225, 0.6025], ["Ga", 0.8327, 0.6639, 0.6014], ["Ga", 0.8309, 0.1609, 0.6018], ["N", 0.1651, 0.6635, 0.5882], ["N", 0.3335, 0.9987, 0.5883], ["N", 0.1655, 0.1636, 0.5873], ["N", 0.3345, 0.4957, 0.5879], ["N", 0.4996, 0.8308, 0.5871], ["N", 0.4997, 0.3291, 0.5875], ["N", 0.6689, 0.6664, 0.587], ["N", 0.8325, 0.9975, 0.587], ["N", 0.6655, 0.161, 0.5874], ["N", 0.828, 0.4943, 0.588], ["N", 0.9982, 0.8308, 0.5873], ["N", 0.997, 0.3283, 0.587], ["Ga", 0.1665, 0.6664, 0.5458], ["Ga", 0.3339, 0.0003, 0.5461], ["Ga", 0.1666, 0.1661, 0.5456], ["Ga", 0.3338, 0.4993, 0.5458], ["Ga", 0.5005, 0.8337, 0.5455], ["Ga", 0.5002, 0.3327, 0.5458], ["Ga", 0.6673, 0.6671, 0.5456], ["Ga", 0.8332, 1.0, 0.5456], ["Ga", 0.6667, 0.1661, 0.5459], ["Ga", 0.8318, 0.4991, 0.546], ["Ga", 0.9994, 0.833, 0.5456], ["Ga", 0.9992, 0.3321, 0.5454], ["N", 0.0, 0.5, 0.5318], ["N", 0.1667, 0.8333, 0.5318], ["N", 0.0, 0.0, 0.5318], ["N", 0.1667, 0.3333, 0.5318], ["N", 0.3333, 0.6667, 0.5318], ["N", 0.3333, 0.1667, 0.5318], ["N", 0.5, 0.5, 0.5318], ["N", 0.6667, 0.8333, 0.5318], ["N", 0.5, 0.0, 0.5318], ["N", 0.6667, 0.3333, 0.5318], ["N", 0.8333, 0.6667, 0.5318], ["N", 0.8333, 0.1667, 0.5318], ["Ga", 0.0, 0.5, 0.4899], ["Ga", 0.1667, 0.8333, 0.4899], ["Ga", 0.0, 0.0, 0.4899], ["Ga", 0.1667, 0.3333, 0.4899], ["Ga", 0.3333, 0.6667, 0.4899], ["Ga", 0.3333, 0.1667, 0.4899], ["Ga", 0.5, 0.5, 0.4899], ["Ga", 0.6667, 0.8333, 0.4899], ["Ga", 0.5, 0.0, 0.4899], ["Ga", 0.6667, 0.3333, 0.4899], ["Ga", 0.8333, 0.6667, 0.4899], ["Ga", 0.8333, 0.1667, 0.4899], ["N", 0.1667, 0.6667, 0.4762], ["N", 0.3333, 1.0, 0.4762], ["N", 0.1667, 0.1667, 0.4762], ["N", 0.3333, 0.5, 0.4762], ["N", 0.5, 0.8333, 0.4762], ["N", 0.5, 0.3333, 0.4762], ["N", 0.6667, 0.6667, 0.4762], ["N", 0.8333, 1.0, 0.4762], ["N", 0.6667, 0.1667, 0.4762], ["N", 0.8333, 0.5, 0.4762], ["N", 0.0, 0.8333, 0.4762], ["N", 1.0, 0.3333, 0.4762], ["Ga", 0.1667, 0.6667, 0.4342], ["Ga", 0.3333, 1.0, 0.4342], ["Ga", 0.1667, 0.1667, 0.4342], ["Ga", 0.3333, 0.5, 0.4342], ["Ga", 0.5, 0.8333, 0.4342], ["Ga", 0.5, 0.3333, 0.4342], ["Ga", 0.6667, 0.6667, 0.4342], ["Ga", 0.8333, 1.0, 0.4342], ["Ga", 0.6667, 0.1667, 0.4342], ["Ga", 0.8333, 0.5, 0.4342], ["Ga", 0.0, 0.8333, 0.4342], ["Ga", 1.0, 0.3333, 0.4342], ["N", 0.0, 0.5, 0.4205], ["N", 0.1667, 0.8333, 0.4205], ["N", 0.0, 0.0, 0.4205], ["N", 0.1667, 0.3333, 0.4205], ["N", 0.3333, 0.6667, 0.4205], ["N", 0.3333, 0.1667, 0.4205], ["N", 0.5, 0.5, 0.4205], ["N", 0.6667, 0.8333, 0.4205], ["N", 0.5, 0.0, 0.4205], ["N", 0.6667, 0.3333, 0.4205], ["N", 0.8333, 0.6667, 0.4205], ["N", 0.8333, 0.1667, 0.4205], ["Ga", 0.0, 0.5, 0.3786], ["Ga", 0.1667, 0.8333, 0.3786], ["Ga", 0.0, 0.0, 0.3786], ["Ga", 0.1667, 0.3333, 0.3786], ["Ga", 0.3333, 0.6667, 0.3786], ["Ga", 0.3333, 0.1667, 0.3786], ["Ga", 0.5, 0.5, 0.3786], ["Ga", 0.6667, 0.8333, 0.3786], ["Ga", 0.5, 0.0, 0.3786], ["Ga", 0.6667, 0.3333, 0.3786], ["Ga", 0.8333, 0.6667, 0.3786], ["Ga", 0.8333, 0.1667, 0.3786], ["N", 0.1667, 0.6667, 0.3649], ["N", 0.3333, 1.0, 0.3649], ["N", 0.1667, 0.1667, 0.3649], ["N", 0.3333, 0.5, 0.3649], ["N", 0.5, 0.8333, 0.3649], ["N", 0.5, 0.3333, 0.3649], ["N", 0.6667, 0.6667, 0.3649], ["N", 0.8333, 1.0, 0.3649], ["N", 0.6667, 0.1667, 0.3649], ["N", 0.8333, 0.5, 0.3649], ["N", 0.0, 0.8333, 0.3649], ["N", 1.0, 0.3333, 0.3649], ["H", 0.3333, 1.0, 0.343], ["H", 0.1667, 0.1667, 0.343], ["H", 0.3333, 0.5, 0.343], ["H", 0.5, 0.8333, 0.343], ["H", 0.6667, 0.6667, 0.343], ["H", 0.6667, 0.1667, 0.343], ["H", 0.8333, 0.5, 0.343], ["H", 0.0, 0.8333, 0.343], ["H", 1.0, 0.3333, 0.343], ["Ga", 0.0004, 0.507, 0.0015], ["Ga", 0.1718, 0.8368, 0.9981], ["Ga", 0.0009, 0.0094, 0.0019], ["Ga", 0.1717, 0.3409, 0.0016], ["Ga", 0.3354, 0.6723, 0.9986], ["Ga", 0.3314, 0.1677, 0.9991], ["Ga", 0.5032, 0.5061, 0.9998], ["Ga", 0.6685, 0.8398, 0.9968], ["Ga", 0.5002, 0.0024, 0.0012], ["Ga", 0.6678, 0.3359, 0.0065], ["Ga", 0.8343, 0.671, 0.9988], ["Ga", 0.8376, 0.1731, 0.9972], ["N", 0.1698, 0.6719, 0.0138], ["N", 0.3333, 0.0038, 0.0139], ["N", 0.17, 0.1732, 0.0145], ["N", 0.3379, 0.5071, 0.014], ["N", 0.5027, 0.8362, 0.0136], ["N", 0.4996, 0.3353, 0.0135], ["N", 0.6704, 0.6741, 0.0127], ["N", 0.832, 0.0059, 0.0132], ["N", 0.6715, 0.1707, 0.0135], ["N", 0.8319, 0.5055, 0.0146], ["N", 0.0021, 0.8383, 0.0126], ["N", 0.0017, 0.3381, 0.0137], ["Ga", 0.1684, 0.6683, 0.0553], ["Ga", 0.3325, 0.9999, 0.0553], ["Ga", 0.1672, 0.1676, 0.0559], ["Ga", 0.334, 0.5017, 0.0555], ["Ga", 0.5006, 0.8327, 0.055], ["Ga", 0.498, 0.3334, 0.056], ["Ga", 0.6677, 0.6688, 0.0547], ["Ga", 0.832, 0.0003, 0.055], ["Ga", 0.6678, 0.1655, 0.056], ["Ga", 0.8345, 0.5025, 0.0566], ["Ga", 0.0008, 0.8338, 0.0549], ["Ga", 0.9998, 0.3331, 0.0553], ["N", 0.0, 0.5, 0.0694], ["N", 0.1667, 0.8333, 0.0694], ["N", 0.0, 0.0, 0.0694], ["N", 0.1667, 0.3333, 0.0694], ["N", 0.3333, 0.6667, 0.0694], ["N", 0.3333, 0.1667, 0.0694], ["N", 0.5, 0.5, 0.0694], ["N", 0.6667, 0.8333, 0.0694], ["N", 0.5, 0.0, 0.0694], ["N", 0.6667, 0.3333, 0.0694], ["N", 0.8333, 0.6667, 0.0694], ["N", 0.8333, 0.1667, 0.0694], ["Ga", 0.0, 0.5, 0.1113], ["Ga", 0.1667, 0.8333, 0.1113], ["Ga", 0.0, 0.0, 0.1113], ["Ga", 0.1667, 0.3333, 0.1113], ["Ga", 0.3333, 0.6667, 0.1113], ["Ga", 0.3333, 0.1667, 0.1113], ["Ga", 0.5, 0.5, 0.1113], ["Ga", 0.6667, 0.8333, 0.1113], ["Ga", 0.5, 0.0, 0.1113], ["Ga", 0.6667, 0.3333, 0.1113], ["Ga", 0.8333, 0.6667, 0.1113], ["Ga", 0.8333, 0.1667, 0.1113], ["N", 0.1667, 0.6667, 0.125], ["N", 0.3333, 1.0, 0.125], ["N", 0.1667, 0.1667, 0.125], ["N", 0.3333, 0.5, 0.125], ["N", 0.5, 0.8333, 0.125], ["N", 0.5, 0.3333, 0.125], ["N", 0.6667, 0.6667, 0.125], ["N", 0.8333, 1.0, 0.125], ["N", 0.6667, 0.1667, 0.125], ["N", 0.8333, 0.5, 0.125], ["N", 0.0, 0.8333, 0.125], ["N", 1.0, 0.3333, 0.125], ["Ga", 0.1667, 0.6667, 0.1669], ["Ga", 0.3333, 1.0, 0.1669], ["Ga", 0.1667, 0.1667, 0.1669], ["Ga", 0.3333, 0.5, 0.1669], ["Ga", 0.5, 0.8333, 0.1669], ["Ga", 0.5, 0.3333, 0.1669], ["Ga", 0.6667, 0.6667, 0.1669], ["Ga", 0.8333, 1.0, 0.1669], ["Ga", 0.6667, 0.1667, 0.1669], ["Ga", 0.8333, 0.5, 0.1669], ["Ga", 0.0, 0.8333, 0.1669], ["Ga", 1.0, 0.3333, 0.1669], ["N", 0.0, 0.5, 0.1807], ["N", 0.1667, 0.8333, 0.1807], ["N", 0.0, 0.0, 0.1807], ["N", 0.1667, 0.3333, 0.1807], ["N", 0.3333, 0.6667, 0.1807], ["N", 0.3333, 0.1667, 0.1807], ["N", 0.5, 0.5, 0.1807], ["N", 0.6667, 0.8333, 0.1807], ["N", 0.5, 0.0, 0.1807], ["N", 0.6667, 0.3333, 0.1807], ["N", 0.8333, 0.6667, 0.1807], ["N", 0.8333, 0.1667, 0.1807], ["Ga", 0.0, 0.5, 0.2226], ["Ga", 0.1667, 0.8333, 0.2226], ["Ga", 0.0, 0.0, 0.2226], ["Ga", 0.1667, 0.3333, 0.2226], ["Ga", 0.3333, 0.6667, 0.2226], ["Ga", 0.3333, 0.1667, 0.2226], ["Ga", 0.5, 0.5, 0.2226], ["Ga", 0.6667, 0.8333, 0.2226], ["Ga", 0.5, 0.0, 0.2226], ["Ga", 0.6667, 0.3333, 0.2226], ["Ga", 0.8333, 0.6667, 0.2226], ["Ga", 0.8333, 0.1667, 0.2226], ["N", 0.1667, 0.6667, 0.2363], ["N", 0.3333, 1.0, 0.2363], ["N", 0.1667, 0.1667, 0.2363], ["N", 0.3333, 0.5, 0.2363], ["N", 0.5, 0.8333, 0.2363], ["N", 0.5, 0.3333, 0.2363], ["N", 0.6667, 0.6667, 0.2363], ["N", 0.8333, 1.0, 0.2363], ["N", 0.6667, 0.1667, 0.2363], ["N", 0.8333, 0.5, 0.2363], ["N", 0.0, 0.8333, 0.2363], ["N", 1.0, 0.3333, 0.2363], ["H", 0.3333, 1.0, 0.2582], ["H", 0.1667, 0.1667, 0.2582], ["H", 0.3333, 0.5, 0.2582], ["H", 0.5, 0.8333, 0.2582], ["H", 0.6667, 0.6667, 0.2582], ["H", 0.6667, 0.1667, 0.2582], ["H", 0.8333, 0.5, 0.2582], ["H", 0.0, 0.8333, 0.2582], ["H", 1.0, 0.3333, 0.2582], ["O", 0.8307, 0.1524, 0.6413], ["O", 0.3358, 0.1535, 0.8064], ["O", 0.1389, 0.978, 0.6904], ["O", 0.8712, 0.2702, 0.7507], ["O", 0.0399, 0.4642, 0.9114], ["Dy", 0.8048, 0.4723, 0.6655], ["O", 0.8428, 0.3091, 0.6906], ["O", 0.1685, 0.4929, 0.6873], ["O", 0.1569, 0.8301, 0.959], ["O", 0.4952, 0.9354, 0.9052], ["O", 0.654, 0.9835, 0.6926], ["Dy", 0.104, 0.0555, 0.8006], ["O", 0.1544, 0.8332, 0.6408], ["O", 0.0705, 0.8266, 0.8006], ["Dy", 0.3513, 0.4861, 0.6627], ["O", 0.4432, 0.0303, 0.8426], ["Mg", 0.6691, 0.145, 0.6634], ["Dy", 0.3885, 0.6415, 0.7787], ["Dy", 0.8023, 0.3263, 0.9061], ["O", 0.839, 0.9061, 0.8025], ["Dy", 0.5041, 0.3224, 0.7129], ["O", 0.9745, 0.1363, 0.6932], ["O", 0.8411, 0.5438, 0.9011], ["O", 0.3456, 0.6751, 0.9592], ["O", 0.3097, 0.8731, 0.7605], ["O", 0.941, 0.5679, 0.7562], ["Mg", 0.4534, 0.5113, 0.8729], ["O", 0.7203, 0.4741, 0.807], ["Dy", 0.4418, 0.1106, 0.9328], ["Mg", 0.8691, 0.6371, 0.7228], ["O", 0.4815, 0.7613, 0.74], ["O", 0.8366, 0.664, 0.6416], ["Mg", 0.2231, 0.3309, 0.7462], ["Dy", 0.6652, 0.524, 0.9313], ["O", 0.6736, 0.8622, 0.9574], ["Mg", 0.6618, 0.9814, 0.8826], ["Mg", 0.3227, 0.7369, 0.8325], ["O", 0.7227, 0.3003, 0.8634], ["O", 0.316, 0.332, 0.7027], ["Dy", 0.2036, 0.5365, 0.8799], ["O", 0.9917, 0.9957, 0.6405], ["O", 0.5286, 0.5088, 0.64], ["O", 0.506, 0.6642, 0.688], ["Mg", 0.0649, 0.8103, 0.8434], ["Mg", 0.0281, 0.3707, 0.9479], ["O", 0.847, 0.6732, 0.9587], ["O", 0.1095, 0.364, 0.8532], ["O", 0.7323, 0.0317, 0.8417], ["Mg", 0.0054, 0.8623, 0.9501], ["Mg", 0.3591, 0.928, 0.8779], ["Dy", 0.9659, 0.1403, 0.8615], ["Dy", 0.4238, 0.0165, 0.7956], ["Dy", 0.6751, 0.7893, 0.7219], ["Dy", 0.335, 0.0057, 0.6654], ["O", 0.5859, 0.6365, 0.7967], ["Mg", 0.1434, 0.3958, 0.8117], ["O", 0.4993, 0.9871, 0.6417], ["O", 0.3246, 0.0752, 0.892], ["O", 0.0043, 0.834, 0.9089], ["Dy", 0.6382, 0.8034, 0.8306], ["O", 0.4843, 0.8405, 0.8063], ["O", 0.3193, 0.1665, 0.9598], ["Dy", 0.4794, 0.3906, 0.7997], ["O", 0.8584, 0.7101, 0.8451], ["O", 0.2171, 0.5112, 0.7435], ["O", 0.9796, 0.5017, 0.9632], ["Dy", 0.4625, 0.9414, 0.7246], ["O", 0.6263, 0.311, 0.9315], ["O", 0.4747, 0.373, 0.8479], ["O", 0.3004, 0.4086, 0.7865], ["Dy", 0.751, 0.3622, 0.7723], ["Dy", 0.8508, 0.0226, 0.9302], ["Dy", 0.1552, 0.1623, 0.6684], ["O", 0.1235, 0.1309, 0.7558], ["O", 0.8605, 0.1938, 0.9578], ["Dy", 0.7115, 0.485, 0.8559], ["O", 0.6374, 0.5879, 0.8886], ["Mg", 0.8257, 0.9879, 0.6622], ["O", 0.3395, 0.8094, 0.6912], ["O", 0.8007, 0.9938, 0.7421], ["O", 0.1822, 0.3532, 0.9617], ["Mg", 0.9878, 0.8363, 0.6617], ["O", 0.1956, 0.6045, 0.8032], ["O", 0.0076, 0.026, 0.9621], ["O", 0.4223, 0.655, 0.8527], ["O", 0.6559, 0.2956, 0.6415], ["O", 0.009, 0.1919, 0.8092], ["O", 0.9861, 0.4798, 0.6398], ["Mg", 0.1281, 0.0139, 0.8918], ["Mg", 0.3511, 0.5143, 0.9446], ["Mg", 0.6757, 0.6776, 0.6604], ["O", 0.6931, 0.5104, 0.7015], ["Mg", 0.1281, 0.7112, 0.7773], ["O", 0.3217, 0.1647, 0.6414], ["Dy", 0.1577, 0.6565, 0.6626], ["O", 0.3422, 0.6635, 0.6401], ["O", 0.8479, 0.7694, 0.7457], ["Dy", 0.013, 0.4582, 0.7237], ["Mg", 0.3542, 0.1578, 0.8506], ["O", 0.4994, 0.0047, 0.9629], ["O", 0.1129, 0.026, 0.85], ["Mg", 0.9875, 0.3182, 0.6612], ["O", 0.667, 0.8326, 0.6403], ["Dy", 0.8296, 0.7084, 0.7929], ["Dy", 0.8179, 0.0849, 0.785], ["Mg", 0.5091, 0.8281, 0.6624], ["Mg", 0.8308, 0.7554, 0.8853], ["O", 0.4899, 0.1273, 0.6996], ["Dy", 0.0294, 0.6483, 0.9285], ["O", 0.9922, 0.6205, 0.6948], ["O", 0.8286, 0.8281, 0.6872], ["Mg", 0.6505, 0.1492, 0.8374], ["O", 0.5058, 0.504, 0.961], ["O", 0.5495, 0.3281, 0.7577], ["O", 0.0659, 0.1351, 0.907], ["O", 0.6544, 0.1565, 0.7944], ["O", 0.3306, 0.483, 0.9045], ["O", 0.8262, 0.1497, 0.8965], ["Dy", 0.9942, 0.9825, 0.7247], ["Mg", 0.8202, 0.1416, 0.7149], ["Mg", 0.172, 0.1911, 0.9432], ["Mg", 0.3367, 0.6332, 0.7124], ["Mg", 0.4966, 0.8498, 0.9433], ["O", 0.7767, 0.8955, 0.8867], ["O", 0.1546, 0.3258, 0.6402], ["O", 0.2017, 0.7519, 0.8627]]}, "definitions": "The barrier for holes is the channel's valence edge less the insulator's, and that for electrons is the insulator's conduction edge less the channel's. By our own rule, the glass's valence edge passes over one filled level for every 20 anions, which in oxides usually puts it 0.2 to 0.7 eV under the highest, and with nitrogen can put it further. Its conduction edge passes over up to as many empty levels that are spread over fewer than ten atoms.", "run_times": ["r²SCAN and HSE06 on the channel's crystal in our DFT code (4 atoms): 11 s on 16 vCPUs (Intel Xeon).", "melt, quench and vibrations of the glass with PET-MAD, 6 runs (108 atoms): 1,722 to 2,283 s each on 4 vCPUs (AMD EPYC).", "r²SCAN relaxation of the glass in our DFT code, 6 runs (108 atoms): 106 to 347 s each on 16 vCPUs (AMD EPYC, Intel Xeon).", "levels of the glass in our DFT code, once with HSE06 and twice with dielectric-dependent PBE0, 6 runs (108 atoms): 247 to 714 s each on 16 vCPUs (AMD EPYC, Intel Xeon).", "melt and quench of the insulator on the channel with PET-MAD, 10 runs (294 atoms): 1,310 to 3,561 s each on 16 vCPUs (AMD EPYC).", "r²SCAN relaxation of the stack in our DFT code, 10 runs (384 atoms): 302 to 1,383 s each on 16 vCPUs (AMD EPYC, Intel Xeon)."]}